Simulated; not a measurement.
{"formula": "Ba2MnTiS6", "space_group": "R-3m", "property": "Bader charges", "method": {"name": "r²SCAN, with Bader's analysis of the density", "program": "our DFT code", "known_error": "In our tests on over 100 crystals, our DFT code's and VASP's mean charges of an element differed by 0.01 e in the median, and by about 0.3 e at most, in perchlorates, where our DFT code's match a calculation with all the electrons."}, "notes": ["Sites are numbered by element in the order of the structure's list, and are given only where an element's atoms differ by 0.05 e or more.", "A Bader charge is not an oxidation state: in a salt it's usually smaller, and in an alloy it also counts how the atoms share the space.", "Our own script averages the atoms' charges, and gives any maximum of the density on a bond between two like atoms of a non-metal or metalloid to those atoms.", "The remaining notes are on the crystal's structure and ground state.", "r²SCAN can choose the wrong magnetic order, or give one to a crystal that really has none."], "caution": "The crystal's structure or ground state is in some doubt; see the notes after the results.", "values": {"mean_charges_e": {"Ba": 1.55, "Mn": 1.35, "Ti": 1.84, "S": -1.05}, "charges_of_unlike_sites_e": {"Mn1": 1.38, "Mn2": 1.32, "S1": -1.0, "S2": -1.09}, "mean_basin_volumes_Å3": {"Ba": 26.0, "Mn": 9.0, "Ti": 8.8, "S": 25.8}}, "structure": {"cell": {"a": 6.772, "c": 33.907}, "sites": [["Ba", "6c", 0, 0, 0.1223], ["Ba", "6c", 0, 0, 0.2955], ["Mn", "3a", 0, 0, 0], ["Mn", "3b", 0, 0, 0.5], ["Ti", "6c", 0, 0, 0.4142], ["S", "18h", 0.1602, 0.8398, 0.4586], ["S", "18h", 0.1633, 0.8367, 0.0406]], "relaxed_in": "r²SCAN", "starting_structure": "a calculated one from the Alexandria database"}, "ground_state": {"method": "r²SCAN", "program": "our DFT code", "energy_above_hull_meV_per_atom": 55, "magnetic_order": "antiferromagnetic"}, "notes_on_the_results": {"notes": ["The remaining notes are on the crystal's structure and ground state.", "Calculated moments can open a gap as narrow as this crystal's in one that is really a metal, as r²SCAN's do in TaSe₂, though a real gap may also be wider."]}, "run_times": {"this_property": ["Our DFT code, r²SCAN single point with Bader charges (40 atoms, 128 k-points, spin-polarised): 3.2 min on 16 vCPUs (AMD EPYC)."]}}